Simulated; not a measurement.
{"formula": "MgHg2Se3", "space_group": "Imm2", "property": "dielectric response", "method": {"name": "r²SCAN perturbation theory for the field, and r²SCAN+rVV10 finite displacements for the vibrations, at 0 K", "program": "dft", "known_error": "In our tests against measurements, in r²SCAN, electronic permittivities of main-group and closed-shell compounds were typically 4% too high (65 crystals), and static ones under 20 were 4% off (85, mostly measured at room temperature)."}, "notes": ["In our tests on crystals that have gaps under 1.5 eV and no Pb or Bi, the electronic permittivity was up to 40% off.", "The indices and the reflectance, at normal incidence, hold well below the gap and above the vibrations, and the polarisability is by Clausius and Mossotti's relation. A single permittivity is a mean over directions, and the single index and the reflectance follow from the mean electronic permittivity. The principal indices are listed lowest first, and the birefringence is their spread.", "Tensors have x along a and y in the plane of a and b, and a Born tensor is that of the atom at its site's listed position, with a row for each direction of the field. An element's sites are numbered in the structure's order.", "The listed frequencies are harmonic, at Γ and transverse, with each degenerate set given once. Stability away from Γ wasn't calculated.", "The static permittivity is for a cell that keeps its shape, so it leaves out any part from a piezoelectric strain.", "The values leave out spin–orbit coupling."], "caution": "Some of these results are doubtful; see the notes after them.", "structure": {"cell": {"a": 4.314, "b": 12.865, "c": 6.041}, "sites": [["Mg", "2a", 0, 0, 0], ["Hg", "4d", 0, 0.3343, 0.0058], ["Se", "2b", 0, 0.5, 0.2712], ["Se", "4d", 0, 0.1619, 0.2479]], "relaxed_in": "r²SCAN+rVV10", "starting_structure": "a calculated one from the Alexandria database"}, "values": {"static_permittivity": 15.8, "electronic_permittivity": 8.19, "ionic_permittivity": 7.64, "refractive_index": 2.86, "principal_refractive_indices": [2.807, 2.829, 2.95], "birefringence": 0.143, "reflectance_below_the_gap": 0.233, "electronic_polarisability_Å3_per_formula_unit": 28.2, "static_permittivity_tensor": [[17.7, 0, 0], [0, 15.0, 0], [0, 0, 14.8]], "electronic_permittivity_tensor": [[8.7, 0, 0], [0, 8.01, 0], [0, 0, 7.88]], "born_charges_e": [{"site": "Mg", "mean": 1.94, "tensor": [[1.73, 0, 0], [0, 1.98, 0], [0, 0, 2.1]]}, {"site": "Hg", "mean": 2.78, "tensor": [[2.95, 0, 0], [0, 2.73, 0.33], [0, -0.38, 2.65]]}, {"site": "Se1", "mean": -2.39, "tensor": [[-2.12, 0, 0], [0, -2.53, 0], [0, 0, -2.53]]}, {"site": "Se2", "mean": -2.55, "tensor": [[-2.76, 0, 0], [0, -2.45, -0.01], [0, -0.07, -2.44]]}], "infrared_active_frequencies_cm-1": [37, 41, 45, 109, 114, 139, 158, 163, 168, 171, 276, 280, 288], "permittivity_that_each_adds": [0.67, 1.51, 0.76, 0.83, 1.02, 1.29, 0.36, 0.17, 0.07, 0.12, 0.31, 0.32, 0.21], "other_optical_frequencies_cm-1": [20, 159], "highest_polar_longitudinal_frequency_cm-1": 300}, "ground_state": {"method": "r²SCAN+rVV10", "program": "dft", "energy_above_hull_meV_per_atom": 36, "magnetic_order": "none"}, "notes_on_the_results": {"notes": ["The least direct gap is only 0.49 eV in r²SCAN, whose gaps are usually too narrow, so the electronic permittivity and the figures that follow from it may be too large. In our tests r²SCAN's ε∞ was 7% above measurement in GaAs, but 29% in Cu₂O, whose band edge has d states.", "Of the 7.64 that the ions add to the mean permittivity, 1.51 comes from the vibration at 41 cm⁻¹ (kinetic energy 60% Se, 20% Hg and 20% Mg), 1.29 from that at 139 cm⁻¹ (80% Se and 19% Hg) and 1.02 from that at 114 cm⁻¹ (50% Se and 45% Hg). The lowest vibration that adds 0.1 or more is at 37 cm⁻¹ (80% Hg and 17% Se), and adds 0.67. The polar vibrations' mean frequency, weighted by what each adds and taken over inverse squares, is 61 cm⁻¹.", "The lowest optical vibration's kinetic energy is 85% Hg and 15% Se, and the highest one's 76% Mg and 24% Se.", "The remaining notes are on the crystal's structure and ground state.", "In r²SCAN+rVV10, a gap as narrow as this crystal's is often half the real one, or less."]}, "run_times": {"this_property": ["r²SCAN+rVV10 finite-difference Γ-point phonons with their ground state (6 atoms, 240 k-points): 81 s on 16 vCPUs (Intel Xeon).", "r²SCAN DFPT permittivity and Born charges with their ground state (6 atoms, 240 k-points, further k-points of its own for the field's response): 74 s on 16 vCPUs (Intel Xeon).", "Together these used 41 vCPU-minutes."]}}